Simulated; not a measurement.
{"formula": "CsUO3Cl", "space_group": "P2_1/m", "property": "lattice thermal conductivity", "of": {"temperature_K": 300}, "method": {"name": "the phonons' Boltzmann equation with three-phonon, four-phonon and isotope scattering, and wave-like tunnelling between branches, on forces from r²SCAN", "program": "The DFT code, phono3py 4.13 and FourPhonon 1.3, with our own scripts for the force constants", "known_error": "In our test of r²SCAN near 300 K on 7 crystals with such strongly damped phonons, it was typically a factor of 1.4 from the measured value, and mostly too low."}, "notes": ["The conductivity is a mean over directions, for the perfect lattice as it is at 0 K, whether or not that survives to this temperature.", "The force constants were fitted to the forces in 118 randomly displaced supercells, with Born charges found by perturbation theory with r²SCAN.", "The strongest bonds set the cubic forces' share, which says little of a loosely held atom.", "The carriers' medians are weighted by the heat that each mode carries, and that of the free path needn't be the product of the other two. These medians follow whichever modes still carry the heat, so more scattering can raise them.", "The carriers' speed along a direction is only its part that way, and the figures that name no direction are of the mean.", "Branches are counted from the lowest at each wavevector.", "The phonons' mesh has 735 wavevectors, and a listed mode's share of the heat is that of all its equivalent wavevectors together. The modes nearest Γ also stand for the longer waves that the mesh misses, so their shares, and those of the lowest frequencies, depend on the mesh. The four-phonon rates are sampled at random, so the lifetime and share of a mode that is scattered mostly that way can be far off.", "Tunnelling between branches is in the conductivity, and is left out of the shares of the heat and of the medians.", "Wavevectors q are in the reciprocal axes of the conventional cell.", "The vibrations are calculated without spin–orbit coupling, which can shift them with such heavy atoms.", "The remaining notes are on the crystal's structure and ground state.", "Where empty 5f levels set the gap, that in r²SCAN can be far narrower than a hybrid functional's, and we haven't tested it against measurement.", "With spin–orbit coupling a gap in r²SCAN is usually too narrow, so it needn't be nearer the real one than the gap without."], "caution": "Some of these results are doubtful; see the notes after them.", "values": {"conductivity_W_per_m_K": 1.0, "conductivity_by_axis_W_per_m_K": {"a": 0.61, "b": 2.1, "c": 0.41}, "principal_conductivities_W_per_m_K": [0.39, 0.61, 2.1], "isotopically_pure_conductivity_W_per_m_K": 1.0, "conductivity_in_100_nm_grains_W_per_m_K": 0.93, "conductivity_by_axis_within_one_100_nm_grain_W_per_m_K": {"a": 0.52, "b": 1.9, "c": 0.33}, "frequency_below_which_heat_is_carried_in_100_nm_grains_cm-1": {"50%": 63, "90%": 488}, "percent_of_heat_by_the_lowest_three_branches_in_100_nm_grains": 39, "lattice_thermal_diffusivity_mm2_per_s": 0.68, "isochoric_heat_capacity_MJ_per_m3_K": 1.52, "heat_carriers": {"median_free_path_nm": 3.2, "median_speed_km_per_s": 1.6, "median_lifetime_ps": 2.5, "percent_of_heat_capacity_that_carries_half_the_heat": 4.9}, "heat_carriers_along_the_best_direction": {"median_speed_km_per_s": 1.6, "median_lifetime_ps": 1.6, "percent_of_heat_capacity_that_carries_half_the_heat": 4.2}, "heat_carriers_along_the_worst_direction": {"median_speed_km_per_s": 0.99, "median_lifetime_ps": 11, "percent_of_heat_capacity_that_carries_half_the_heat": 0.21}, "frequency_below_which_heat_is_carried_cm-1": {"50%": 50, "90%": 480}, "percent_of_heat_by_frequency_cm-1": {"0 to 100": 65, "100 to 200": 8, "200 to 300": 5, "300 to 400": 4, "400 to 500": 9, "500 to 600": 5, "over 600": 3}, "percent_of_heat_by_branch": {"1": 15, "2": 16, "3": 15, "4": 3, "5": 3, "6": 2, "7 to 36": 45}, "modes_that_carry_the_most_heat": [{"branch": 3, "at": "q = (0, 1/15, 0)", "equivalent_wavevectors": 2, "frequency_cm-1": 22, "speed_km_per_s": 3.8, "lifetime_ps": 21, "percent_of_heat": 2.5}, {"branch": 3, "at": "q = (0, 1/15, 1/7)", "equivalent_wavevectors": 4, "frequency_cm-1": 24, "speed_km_per_s": 3.4, "lifetime_ps": 10, "percent_of_heat": 1.6}, {"branch": 3, "at": "q = (1/7, 0, 0)", "equivalent_wavevectors": 2, "frequency_cm-1": 18, "speed_km_per_s": 2.8, "lifetime_ps": 19, "percent_of_heat": 1.4}, {"branch": 1, "at": "q = (0, 0, 1/7)", "equivalent_wavevectors": 2, "frequency_cm-1": 7, "speed_km_per_s": 1.2, "lifetime_ps": 110, "percent_of_heat": 1.3}, {"branch": 3, "at": "q = (1/7, 1/15, 0)", "equivalent_wavevectors": 4, "frequency_cm-1": 27, "speed_km_per_s": 3.4, "lifetime_ps": 7.4, "percent_of_heat": 1.2}, {"branch": 1, "at": "q = (0, 1/15, 0)", "equivalent_wavevectors": 2, "frequency_cm-1": 8, "speed_km_per_s": 1.7, "lifetime_ps": 53, "percent_of_heat": 1.2}, {"branch": 1, "at": "q = (1/7, 1/15, 0)", "equivalent_wavevectors": 4, "frequency_cm-1": 11, "speed_km_per_s": 1.6, "lifetime_ps": 33, "percent_of_heat": 1.2}, {"branch": 3, "at": "q = (1/7, 0, −1/7)", "equivalent_wavevectors": 2, "frequency_cm-1": 19, "speed_km_per_s": 2.6, "lifetime_ps": 19, "percent_of_heat": 1.2}], "heat_capacity_weighted_anharmonic_linewidth_percent_of_frequency": 4.9, "cubic_forces_at_classical_thermal_displacements_percent_of_harmonic": 16, "four_phonon_percent_of_heat_carrying_phonons_scattering": 21, "tunnelling_percent_of_conductivity": 14}, "structure": {"cell": {"a": 7.835, "b": 4.138, "c": 8.89, "beta": 105.58}, "sites": [["Cs", "2e", 0.148, 0.25, 0.2527], ["U", "2e", 0.3815, 0.25, 0.8309], ["O", "2e", 0.175, 0.25, 0.8894], ["O", "2e", 0.5529, 0.25, 0.0815], ["O", "2e", 0.5742, 0.25, 0.7548], ["Cl", "2e", 0.7796, 0.25, 0.4082]], "relaxed_in": "r²SCAN", "starting_structure": "a measured one from the Crystallography Open Database"}, "ground_state": {"method": "r²SCAN", "program": "dft", "energy_above_hull_meV_per_atom": 0, "magnetic_order": "none"}, "notes_on_the_results": {"notes": ["The direction of the lowest principal value lies 1° from the normal to a and b.", "The conductivity would be 32% higher without four-phonon scattering, and 2% lower in the relaxation-time approximation.", "Our own correction for the longest sound waves, which phono3py's mesh samples poorly, gives 7% of the conductivity.", "The grains' walls are taken to scatter every phonon. The conductivity in grains includes 0.15 W/(m K) of tunnelling, which was calculated again with the walls' scattering added to the modes' widths. The values by axis within one grain include tunnelling.", "Tunnelling isn't calculated again for the mean values without four-phonon scattering and with one isotope of each element, but is held at 0.15 W/(m K).", "By the fitted force constants, the lowest optical mode at Γ is 32 cm⁻¹, moving the atoms mostly along a, with 47% of its kinetic energy on Cs, 33% on U and 11% on Cl; and the lowest mode of the waves that double the cell, at q = (0, 0, 1/2), is 17 cm⁻¹, moving the atoms mostly along a, with 55% of its kinetic energy on U, 29% on Cs and 12% on O. Under 40 cm⁻¹ the fit can be off by tens of cm⁻¹, and can hide a weak instability. A mode can be low because its atoms are heavy, so these shares needn't show which atom is held most loosely.", "At 300 K its phonons are strongly damped. Heat then also shifts their frequencies, which is left out, and can change the value by a third or more.", "A separate calculation of its harmonic spectrum, by frozen waves, found no imaginary mode at its own wavevectors."]}, "run_times": {"this_property": ["Drawing of randomly displaced supercells: 3 s on 4 vCPUs (AMD EPYC).", "r²SCAN single point, 66 runs: from 8 s (60 atoms, 3 k-points) to 20 s (48 atoms, 2×2×2 k-mesh) on 16 vCPUs (AMD EPYC), summing to 14 min.", "r²SCAN single point, 56 runs: from 17 s (36 atoms, 4 k-points) to 35 s (36 atoms, 2×2×2 k-mesh) on 4 vCPUs, summing to 24 min.", "r²SCAN DFPT permittivity and Born charges with their ground state (12 atoms, 60 k-points, 240-point k-mesh for the field's response in a reduced basis, 720-point k-mesh for the sum of the electric susceptibility): 2.5 min on 16 vCPUs (AMD EPYC).", "phono3py and FourPhonon, phonon Boltzmann transport with three-phonon scattering and randomly sampled four-phonon processes, after a fit of force constants to given forces (12 atoms, 735 three-phonon q-points): 6.8 min on 16 vCPUs (AMD EPYC).", "Together these used 7.8 vCPU-hours."]}}